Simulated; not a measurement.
{"formula": "YCuO2", "space_group": "P6_3/mmc", "property": "point defect", "of": {"defect": "Y vacancy"}, "method": {"name": "HSE06 supercell at one k-point, with the atoms held where r²SCAN left them after a search in PBEsol, and corrected for its size", "program": "VASP 6.6.1, with our DFT code for the band gap and the permittivities, and pydefect 0.10.1 for the correction", "known_error": "This sort of defect wasn't checked systematically, but donors' levels deeper than 0.1 eV were 0.3 eV from measured ones on average, and anion vacancies' 0.5 eV; it binds localised holes less deeply than our study in r²SCAN, by up to 2 eV in the widest gaps."}, "notes": ["Charges from +1 to −3 were calculated, in a supercell of 72 atoms whose images lie 10.6 Å apart. There, at one mean-value k-point, away from Γ, VASP relaxed 16 defect structures with PBEsol, and then, with r²SCAN, the best at each charge that the defect held. A relaxation stops, often at its first step in the second functional, once it is predicted to gain under 4 meV more in the first or 8 meV in the second, and that gain is counted. One that runs out of steps may have up to 50 meV left. The size correction (after Kumagai and Oba) uses a static permittivity of 7.7 to 11.6 by axis.", "At a charge of −1 or above, the vacancy's holes can bond the anions around it in many ways. So further starting structures brought those anions together, or moved one towards the empty site. The most promising new structures, if any, were also relaxed in r²SCAN, and count where it finds them clearly lower. A still lower one isn't ruled out.", "The remaining notes are on the crystal's structure and ground state.", "r²SCAN binds monovalent Cu in oxides too weakly against divalent Cu and the metal, by about 0.1 eV for each Cu atom in our test against measurement. So it makes Cu₂O unstable against CuO and Cu, though the real one is stable.", "r²SCAN puts Cu's and Ag's filled d levels too high, so such a compound's gap is typically 0.8 to 1.5 eV too narrow, and can close."], "caution": "Some of these results are doubtful; see the notes after them.", "structure": {"cell": {"a": 3.533, "c": 11.329}, "sites": [["Y", "2a", 0, 0, 0], ["Cu", "2c", "1/3", "2/3", 0.25], ["O", "4f", "1/3", "2/3", 0.0904]], "relaxed_in": "r²SCAN", "starting_structure": "a calculated one from the Materials Project"}, "values": {"host_band_gap_eV": 3.95, "stable_charges": null, "transition_levels": [{"charges": "0/-1", "above_valence_band_eV": null, "below_conduction_band_eV": null}, {"charges": "-1/-2", "above_valence_band_eV": null, "below_conduction_band_eV": null}, {"charges": "-2/-3", "above_valence_band_eV": 1.07, "below_conduction_band_eV": 2.88}]}, "ground_state": {"method": "r²SCAN", "program": "our DFT code", "energy_above_hull_meV_per_atom": 20, "magnetic_order": "none"}, "notes_on_the_results": {"notes": ["VASP then ran HSE06 on three of the defect's structures and on the perfect cell, with the atoms held. Those are the states that were stable in r²SCAN or might become so, and the hybrid hasn't tested any other charge. The valence-band top is the perfect cell's highest level, moved by r²SCAN's step from its k-point to the true top, and the gap of 3.9 eV is HSE06's by our DFT code.", "As the Fermi level rises through the gap, the defect's charge seems to go from 0 to −1, then −2, then −3. (0/−1) isn't settled: at a charge of 0, a further hole may well be held like the one before it, but this method can't show by how much. (−1/−2) isn't settled: at a charge of −1, a further hole may well be held like the one before it, but this method can't show by how much. (−2/−3) lies 1.07 eV above the valence-band top and 2.88 eV below the conduction-band bottom. It isn't known whether the defect can turn positive.", "Counting from the valence-band top, the study from r²SCAN's energies, in the same gap, has (0/−1) not settled; (−1/−2) not settled; (−2/−3) at 1.60 eV. That study's energy at a charge of −2 isn't plain r²SCAN's, whose self-interaction tends to spread a carrier. The trapped hole's energy is taken from its orbital, as calculated in the same structure without that carrier. Not all of that study's levels are settled.", "At a charge of −3, its 6 nearest O (at first 2.28 Å away) move about 0.35 Å outwards. At a charge of −2, with one unpaired electron and 84% of the atoms' spin on one Cu and one O, its 6 nearest O (at first 2.28 Å away) move about 0.35 Å outwards.", "With self-interaction taken out, the study in r²SCAN traps a hole 1.60 eV from the valence-band top, at a charge of −2. Methods can differ by half an eV or more on such a carrier, even on one structure.", "The study in r²SCAN has these doubts, which the hybrid hasn't tested. With the Fermi level at the valence-band top, Cu on Y's site and a distant vacancy of Cu together cost 2.6 eV less, so there this vacancy may turn into such a pair.", "HSE06 often makes so wide a gap too narrow, by a few tenths of an eV or, in the widest, by over 2 eV, so levels may lie further from one edge or both than is given, and one just inside the true gap may be missed."]}, "run_times": {"this_property": ["Our DFT code, r²SCAN single point (8 atoms, 98 k-points): 5 s on 4 vCPUs (Intel Xeon 6975P-C).", "Our DFT code, HSE06 single point with band energies (8 atoms, 98 k-points, bands at 2 k-points): 18 s on 16 vCPUs (AMD EPYC).", "Our DFT code, r²SCAN single point with band energies (8 atoms, 192 k-points, bands at 4 k-points): 6 s on 4 vCPUs (AMD EPYC).", "Our DFT code, r²SCAN DFPT Γ-point phonons, permittivity and Born charges with their ground state (8 atoms, 98 k-points, further k-points of its own for the field's response): 65 s on 4 vCPUs (Intel Xeon Platinum 8259CL).", "pydefect, finite-size charge corrections, 24 runs: 2 to 4 s each on 4 vCPUs, summing to 57 s.", "Its runs, timed or not, include those on the perfect crystal, and the semilocal search for the defect's structures."]}}